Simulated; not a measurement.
{"formula": "La3RhSb", "space_group": "Pnma", "property": "orbital make-up of the electronic states", "method": {"name": "r²SCAN+rVV10, with Löwdin's projections of the states", "program": "our DFT code", "known_error": "In our tests on 61 crystals, our DFT code and VASP agreed within 0.05 eV on a centre and 1 point on a share nine times in ten, but another choice of orbitals often changes a share by 10 to 60% of itself, and typically moves a centre by 0.1 eV, or by 0.3 for an early metal's d and 0.7 for a metal's p."}, "notes": ["Our DFT code projects the states on free atoms' orbitals, made orthogonal by Löwdin's method, and our own script averages over energy, so counts and shares are approximate.", "A shell's centre is the mean energy of the middle 80% of its filled states, over all its element's atoms, and its marks are the means around their 10% and 90% points. Its count includes its share of the bonds, so a formally empty shell has one too.", "Energies are from the Fermi level, and states are counted down to −12 eV, or −17 for La 5d, Sb 5s and Sb 5p. A shell may have gaps between its marks, so its centre is a mean and needn't be a level. Weight in a distant band can pull a mark far out, and the centre too.", "Densities of states are of both spins, and are converged to about 5%, except beside narrow peaks and in dips. Those at the Fermi level are averaged over about 0.1 eV, so beside a steep edge they take in its tail.", "The rest of the states lies in shells that aren't named, such as most elements' outer s, or in no orbital, as between the atoms. Most metals' empty p shells aren't projected on, so their neighbours' counts and shares take in part of that weight.", "The d shell of La is wide enough to take in part of the neighbours' states, so its weight in the filled states and at the Fermi level can be too high.", "The f shell of La is empty in the free atom, so its count is mixed in from other states, and its weight in the filled states and at the Fermi level depends much on the projection.", "These states are calculated without spin–orbit coupling, which would split Sb 5p."], "values": {"filled_shells": {"La 5d": {"electrons_per_atom": 2.1, "centre_eV": -2.04, "lower_mark_eV": -4.4, "upper_mark_eV": -0.2}, "La 4f": {"electrons_per_atom": 0.2, "centre_eV": -2.04, "lower_mark_eV": -3.3, "upper_mark_eV": -0.3}, "Rh 4d": {"electrons_per_atom": 8.2, "centre_eV": -2.87, "lower_mark_eV": -3.5, "upper_mark_eV": -2.2}, "Sb 5s": {"electrons_per_atom": 1.5, "centre_eV": -9.36, "lower_mark_eV": -9.6, "upper_mark_eV": -8.9}, "Sb 5p": {"electrons_per_atom": 3.7, "centre_eV": -2.6, "lower_mark_eV": -3.5, "upper_mark_eV": -1.6}}, "states_at_the_fermi_level_per_eV_per_atom": 0.81, "mean_states_per_eV_per_atom_in_ranges_from_the_fermi_level": {"−1.5 to 0 eV": 0.42, "−0.3 to 0 eV": 0.71, "0 to 0.3 eV": 0.78, "0 to 1.5 eV": 1.09}, "shares_at_the_fermi_level_percent": {"La 5d": 72, "La 4f": 7, "Rh 4d": 4, "Sb 5p": 3, "the rest": 14}, "states_at_the_fermi_level_per_eV_per_atom_of_its_element": {"La 5d": 0.98, "La 4f": 0.095, "Rh 4d": 0.15, "Sb 5s": 0.013, "Sb 5p": 0.13}}, "structure": {"cell": {"a": 8.387, "b": 4.73, "c": 15.165}, "sites": [["La", "4c", 0.0345, 0.25, 0.1002], ["La", "4c", 0.1388, 0.25, 0.5088], ["La", "4c", 0.3069, 0.25, 0.7834], ["Rh", "4c", 0.1765, 0.25, 0.9363], ["Sb", "4c", 0.4161, 0.25, 0.1788]], "relaxed_in": "r²SCAN+rVV10", "starting_structure": "a calculated one from the Alexandria database"}, "ground_state": {"method": "r²SCAN+rVV10", "program": "our DFT code", "energy_above_hull_meV_per_atom": 0, "magnetic_order": "none"}, "notes_on_the_results": {"notes": ["Within 1.5 eV of the Fermi level the density of states, per eV and atom and averaged over about 0.1 eV, is highest (1.61) at the upper end of that range. Within 1.5 eV of the Fermi level it is lowest (0.013) at −1.25 eV."]}, "run_times": {"this_property": ["Our DFT code, r²SCAN+rVV10 single point with density of states (20 atoms, 120 k-points, 560-point k-mesh for the density of states): 3.2 min on 16 vCPUs (Intel Xeon)."]}}